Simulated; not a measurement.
{"formula": "Rb2Al2Sb3", "space_group": "C2/m", "property": "orbital make-up of the electronic states", "method": {"name": "r²SCAN+rVV10, with Löwdin's projections of the states", "program": "our DFT code", "known_error": "In our tests on 61 crystals, our DFT code and VASP agreed within 0.05 eV on a centre and 1 point on a share nine times in ten, but another choice of orbitals often changes a share by 10 to 60% of itself, and typically moves a centre by 0.1 eV, or by 0.3 for an early metal's d and 0.7 for a metal's p."}, "notes": ["Our DFT code projects the states on free atoms' orbitals, made orthogonal by Löwdin's method, and our own script averages over energy, so counts and shares are approximate.", "A shell's centre is the mean energy of the middle 80% of its filled states, over all its element's atoms, and its marks are the means around their 10% and 90% points. Its count includes its share of the bonds, so a formally empty shell has one too.", "Energies are from the Fermi level, and states are counted down to −17 eV. A shell may have gaps between its marks, so its centre is a mean and needn't be a level. Weight in a distant band can pull a mark far out, and the centre too.", "Densities of states are of both spins, and are converged to about 5%, except beside narrow peaks and in dips. Those at the Fermi level are averaged over about 0.1 eV, so beside a steep edge they take in its tail.", "The empty d shell of Rb isn't projected on, though those of Ca, Sr and Ba are. So the other atoms' figures take in part of that weight, and can read up to about a fifth higher than they would beside one of those three.", "The rest of the states lies in shells that aren't named, such as most elements' outer s, or in no orbital, as between the atoms. Most metals' empty p shells aren't projected on, so their neighbours' counts and shares take in part of that weight.", "These states are calculated without spin–orbit coupling, which would split Rb 4p and Sb 5p."], "values": {"filled_shells": {"Rb 4p": {"electrons_per_atom": 6.0, "centre_eV": -12.6, "lower_mark_eV": -12.9, "upper_mark_eV": -12.2}, "Al 3p": {"electrons_per_atom": 1.9, "centre_eV": null, "lower_mark_eV": null, "upper_mark_eV": -2.0}, "Sb 5s": {"electrons_per_atom": 1.6, "centre_eV": -9.57, "lower_mark_eV": -11.2, "upper_mark_eV": -5.3}, "Sb 5p": {"electrons_per_atom": 3.9, "centre_eV": -2.85, "lower_mark_eV": -5.8, "upper_mark_eV": -1.3}}, "states_at_the_fermi_level_per_eV_per_atom": 0.21, "mean_states_per_eV_per_atom_in_ranges_from_the_fermi_level": {"−1.5 to 0 eV": 0.19, "−0.3 to 0 eV": 0.19, "0 to 0.3 eV": 0.13, "0 to 1.5 eV": 0.36}, "shares_at_the_fermi_level_percent": {"Sb 5p": 43, "Al 3p": 21, "Sb 5s": 6, "the rest": 30}, "states_at_the_fermi_level_per_eV_per_atom_of_its_element": {"Al 3p": 0.15, "Sb 5s": 0.031, "Sb 5p": 0.21}}, "structure": {"cell": {"a": 19.373, "b": 4.554, "c": 13.073, "beta": 124.67}, "sites": [["Rb", "4i", 0.1254, 0, 0.4792], ["Rb", "4i", 0.235, 0, 0.8454], ["Al", "4i", 0.0772, 0, 0.1362], ["Al", "4i", 0.4794, 0, 0.2089], ["Sb", "4i", 0.0894, 0, 0.9376], ["Sb", "4i", 0.3605, 0, 0.7265], ["Sb", "4i", 0.4357, 0, 0.3709]], "relaxed_in": "r²SCAN+rVV10", "starting_structure": "a calculated one from the Alexandria database"}, "ground_state": {"method": "r²SCAN+rVV10", "program": "our DFT code", "energy_above_hull_meV_per_atom": 56, "magnetic_order": "none"}, "notes_on_the_results": {"notes": ["Part of Al 3p lies far down, among the s bands, which pull its lower mark down to −10.4 eV, and can pull its centre too, which comes out at −4.87 eV, so neither is given as a value.", "Within 1.5 eV of the Fermi level the density of states, per eV and atom and averaged over about 0.1 eV, is highest (0.60) at the lower end of that range. Within 1.5 eV of the Fermi level it is lowest (0.065) at −0.45 eV."]}, "run_times": {"this_property": ["Our DFT code, r²SCAN+rVV10 single point with density of states (14 atoms, 8×8×8 k-mesh, 15×15×15 k-mesh for the density of states): 8.0 min on 16 vCPUs (Intel Xeon)."]}}